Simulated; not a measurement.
{"formula": "Cr3BO6", "space_group": "Pnma", "property": "magnetic ordering temperature, exchange couplings and magnons", "method": {"name": "r²SCAN+U (U = 1 eV on Cr) fit to collinear orders' energies, with a classical Monte Carlo", "program": "The DFT code and UppASD 6.0.2", "known_error": "On oxides and fluorides with a U it was mostly too low, and came within a quarter of the measured ordering temperature for 7 of 9 in our first test but only 1 of 11 in a second, where it gave 0.1 to 2 times the measured one, and it was far too high for a ferromagnetic iodide."}, "notes": ["These values belong to the calculated collinear order, which may well not be the real one, and another order would have others.", "The couplings are from the energies of collinear orders, with the relaxed crystal held. 23 runs were made, in cells of up to 80 atoms. The k-meshes have 27 to 45 points. The order's distortion, which is averaged out of the structure, is left out of these runs too. It lowers the calculated order, so the model can understate that order's stability and its ordering temperature.", "The model leaves out anisotropy, which can hold a collinear order against a small gain.", "The Curie–Weiss temperature is much rougher than an ordering temperature, and can have the wrong sign where couplings compete.", "A coupling's neighbours are the number of such pairs that an atom of its first site has, on average.", "With the same couplings, quantum spins S would have mean-field and Curie–Weiss temperatures (S + 1)/S times as large as these classical ones.", "With a U the couplings and magnons may still be too strong. Classical spins order too low, which can hide that in the temperature.", "An element's sites are numbered as they come in the structure.", "The remaining notes are on the crystal's structure and ground state.", "In our tests on oxides, the gap in r²SCAN with a U missed measured ones by 0.5 eV on average, and was about as often too wide as too narrow.", "r²SCAN+U can choose the wrong magnetic order, or give one to a crystal that really has none."], "caution": "Some of these results are doubtful; see the notes after them.", "structure": {"cell": {"a": 9.891, "b": 8.406, "c": 4.426}, "sites": [["Cr", "4c", 0.0954, 0.25, 0.0228], ["Cr", "8d", 0.1282, 0.5695, 0.5016], ["B", "4c", 0.2787, 0.25, 0.5793], ["O", "4c", 0.2769, 0.25, 0.2535], ["O", "4c", 0.4186, 0.25, 0.7162], ["O", "8d", 0.0326, 0.0815, 0.2664], ["O", "8d", 0.2112, 0.1098, 0.7278]], "relaxed_in": "r²SCAN+U (U = 1 eV on Cr)", "starting_structure": "a measured one from the Crystallography Open Database"}, "values": {"neel_temperature_K": null, "mean_field_temperature_K": null, "curie_weiss_temperature_K": -112, "model_keeps_the_order": false, "magnon_bandwidth_meV": null, "mean_spins_with_what_they_induce_μB": {"Cr1": 3.0, "Cr2": 3.0}, "chief_couplings": [{"pair": "Cr2–Cr2", "distance_Å": 2.79, "neighbours": 1, "spins": "opposed", "J_meV": -23.6}, {"pair": "Cr2–Cr2", "distance_Å": 3.03, "neighbours": 1, "spins": "opposed", "J_meV": -8.3}, {"pair": "Cr2–Cr2", "distance_Å": 3.47, "neighbours": 2, "spins": "parallel", "J_meV": 1.1}, {"pair": "Cr2–Cr2", "distance_Å": 4.43, "neighbours": 2, "spins": "parallel", "J_meV": -0.39}, {"pair": "Cr1–Cr2", "distance_Å": 3.13, "neighbours": 2, "spins": "half opposed", "J_meV": -0.23}, {"pair": "Cr1–Cr2", "distance_Å": 3.41, "neighbours": 2, "spins": "half opposed", "J_meV": -4.5}, {"pair": "Cr1–Cr2", "distance_Å": 3.44, "neighbours": 2, "spins": "half opposed", "J_meV": -5.4}, {"pair": "Cr1–Cr2", "distance_Å": 3.55, "neighbours": 2, "spins": "half opposed", "J_meV": 2.7}, {"pair": "Cr1–Cr2", "distance_Å": 3.55, "neighbours": 2, "spins": "half opposed", "J_meV": 1.0}]}, "ground_state": {"method": "r²SCAN+U", "program": "dft", "energy_above_hull_meV_per_atom": 21, "magnetic_order": "antiferromagnetic", "kind_of_order_is_decided_in_this_method": false}, "notes_on_the_results": {"notes": ["They are fitted to E = −Σ J e·e over pairs of unit vectors, so a positive J favours parallel spins. There are 16 couplings, out to 5.3 Å, which take in those of longer bonds. Of the couplings, 7 are too small to tell from none, and taken as none. The fit has no separate term for one bond within that reach. The fit misses the energies by 0.22 meV per spin, where those energies span 31 meV per spin. With only 7 of the couplings it misses by 0.65, so the others may be standing in for something else, and the results are rough.", "All of one atom's couplings add up to: Cr1 0.00, Cr2 +33.5 meV. In such a sum each counts as positive where it favours this order. In the model, parallel spins lie 26 meV per spin above this order, with the structure held.", "Cooled in UppASD, the model ends in a spiral or canted state, 0.98 meV per spin below this order. That gain is 8.1% of the cooled state's energy. In that state the Cr1–Cr2 pairs at 3.41 Å that are parallel in this order have a mean cosine of −0.22, and the Cr1–Cr2 pairs at 3.44 Å that are parallel in this order have a mean cosine of −0.22.", "In a classical Monte Carlo (UppASD) the cooled state orders at 19 K, against 130 K in mean field. Since that state isn't the collinear order that was calculated, neither of its temperatures is given as a value.", "The remaining notes are on the crystal's structure and ground state.", "The magnetic order is undecided, since the lowest states are too close to rank with confidence.", "The gap depends on the order: in r²SCAN+U and on the same k-points, another state, with a net moment of 3.0 μB per formula unit, has a gap that is 0.14 eV narrower.", "In its magnetic order, a distortion shifts atoms by up to 0.01 Å, which is averaged out in the structure that is given."]}, "run_times": {"this_property": ["r²SCAN+U single point, 23 runs (spin-polarised): from 13 s (40 atoms, 45 k-points) to 79 s (80 atoms, 3×3×3 k-mesh) on 16 vCPUs (AMD EPYC), summing to 13 min.", "UppASD, classical Heisenberg Monte Carlo temperature scan with the model's ground state (12 spins and 64 couplings per cell, supercells of some thousands of spins): 50 s on 16 vCPUs (AMD EPYC).", "Together these used 3.7 vCPU-hours."]}}